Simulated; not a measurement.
{"formula": "MnIr", "space_group": "P4/mmm", "property": "dilute substitutional solute", "of": {"solute": "Ga"}, "method": {"name": "r²SCAN supercell, relaxed in a fixed cell and corrected for its strain", "program": "dft", "known_error": "In pure non-magnetic metals, plain r²SCAN missed 22 measured heats of solution by 0.13 eV on average and up to 0.5, 32 changes of volume by 0.6 Å³ and up to 3.8, with transition metals' the worst, and 18 bindings with a vacancy by 0.07 eV and up to 0.2, and all three heats at saturation were 0.3 to 0.7 eV too high; no compound was checked; no magnet was checked in this functional."}, "notes": ["One atom of Ga took the place of one of Ir or Mn in an antiferromagnetic supercell of 64 atoms that repeats every 10.6 Å, and the atoms were relaxed in the fixed cell. Each of two unlike sites was calculated.", "No site between the atoms was calculated. Each relaxation kept its starting symmetry, so a lower form with less would have been missed. Zero-point motion and the entropy of vibrations are left out.", "The values leave out spin–orbit coupling.", "The remaining notes are on the crystal's structure and ground state.", "r²SCAN can give a metal moments that are too large, or that the real one lacks, and can choose the wrong order.", "r²SCAN's large moments on Mn made several metals' volumes over 5% too large in our tests."], "structure": {"cell": {"a": 2.739, "c": 3.613}, "sites": [["Mn", "1a", 0, 0, 0], ["Ir", "1d", 0.5, 0.5, 0.5]], "relaxed_in": "r²SCAN", "starting_structure": "a measured one from the Crystallography Open Database"}, "values": {"replaces": "Ir", "heat_of_solution_from_its_element_eV": -0.85, "chemical_potential_of_the_replaced_atom_for_that_heat_from_its_element_eV": -0.66, "heat_of_solution_at_saturation_eV": -0.39, "change_of_volume_Å3_per_solute_atom": 2.3}, "ground_state": {"method": "r²SCAN", "program": "dft", "energy_above_hull_meV_per_atom": 0, "magnetic_order": "antiferromagnetic"}, "notes_on_the_results": {"notes": ["Its heat of solution on Ir is −0.85 eV, counted from α-Ga (space group Cmce), so dissolving it gives off heat. That is for the growth of the host that favours the solute most, with a chemical potential, counted from the element at 0 K, of −0.66 eV for Ir, in equilibrium with solid Mn₂Ir from Alexandria. It would be −0.64 eV on Mn, in the growth that favours each. At saturation the heat on Ir is −0.39 eV, with chemical potentials, counted from the elements at 0 K, of −0.47 eV for Ga and −0.66 eV for Ir, in equilibrium with solid Mn₂Ir from Alexandria and solid MnIr₂Ga₄ (structure by analogy). With little or no cost even then, it may dissolve far beyond the dilute limit, or form a compound that isn't listed.", "Relaxing moves the nearest atoms: 8 Mn by 0.03 Å outwards on average; 4 Ir by 0.01 Å inwards on average. By the cell's stress and the host's bulk modulus, each atom of Ga would swell the crystal by 2.3 Å³, or 17% of a mean atom's volume. The Ga has next to no moment."]}, "run_times": {"this_property": ["Choice of a supercell: 3 s on 16 vCPUs (Intel Xeon).", "r²SCAN single point, 3 runs (4 atoms, 3,072 k-points, spin-polarised): 15 to 18 s each on 4 vCPUs (AMD EPYC), summing to 50 s.", "r²SCAN single point, 2 runs (64 atoms, 192 k-points, spin-polarised): 2.6 to 4.5 min each on 16 vCPUs (AMD EPYC).", "r²SCAN relaxation in a fixed cell, 4 runs (64 atoms, 16 k-points, spin-polarised): from 39 s (3 steps) to 83 s (5 steps) on 16 vCPUs (AMD EPYC), summing to 4.1 min.", "Together these used 3.1 vCPU-hours.", "Its runs, timed or not, include those on the perfect crystal, but not any shared ones behind its elements' energies and its competing phases."]}}